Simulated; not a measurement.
{"formula": "CaAu4Sn", "space_group": "F-43m", "property": "band gap", "method": {"name": "HSE06, without phonons or spin–orbit coupling, but for the values that name the coupling", "program": "dft", "known_error": "In our tests HSE06 closed several narrow gaps, of up to 0.3 eV, and an optical one of 0.75 eV. A zero can also be false where the real crystal has a lower symmetry."}, "structure": {"cell": {"a": 7.914}, "sites": [["Ca", "4a", 0, 0, 0], ["Au", "16e", 0.6251, 0.6251, 0.6251], ["Sn", "4c", 0.25, 0.25, 0.25]], "relaxed_in": "r²SCAN", "starting_structure": "a calculated one from the Alexandria database"}, "values": {"band_gap_eV": 0.0, "band_gap_with_spin_orbit_eV": 0.0}, "ground_state": {"method": "r²SCAN", "program": "dft", "energy_above_hull_meV_per_atom": 62, "band_gap_eV": 0.0, "band_gap_with_spin_orbit_eV": 0.0, "magnetic_order": "none"}, "notes_on_the_results": {"notes": ["The valence and conduction bands overlap, by at least 0.44 eV.", "When HSE06 is made self-consistent with spin–orbit coupling, any gap is still under 0.05 eV."]}, "run_times": {"this_property": ["HSE06 single point with band energies (6 atoms, 5×5×5 k-mesh, bands at 5 k-points): 19 s on 16 vCPUs (AMD EPYC).", "HSE06+SOC single point with band energies (6 atoms, 5×5×5 k-mesh, bands at 4 k-points): 3.0 min on 16 vCPUs (AMD EPYC).", "Together these used 53 vCPU-minutes."]}}